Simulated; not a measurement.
{"property": "binding of a point defect to a dislocation", "host": "BP", "host_structure": "zinc-blende", "dislocation": "30° Shockley partial", "burgers_vector": "1/6⟨112⟩, 1.85 Å long", "line": "⟨110⟩", "glide_plane": "{111}", "core": "P core", "form": "glide set, with its core atoms paired along the line", "defect": "Mn in place of B", "series": ["Substitutes for B, and its vacancy, at the 30° Shockley partial (P core) in BP, by defect", "Mn in place of B at the dislocations of BP, by dislocation"], "definition": "The defect's energy in the perfect crystal less that at its best place found at the core, each over the same cell without it, so that a positive value means attraction. The defect is defined by the atoms added and removed, and may take any shape. The main value has the Fermi level at the middle of each method's own gap, and on each side the charge that HSE06 makes stable there, among those found. The cores' own bands keep their filling.", "cell": "A periodic cell of 576 atoms, 12.8 Å long along the line, has two straight dislocations of opposite sign, joined by a ribbon of intrinsic stacking fault. Each lies 15 Å from the nearest other, and the cell was strained to cancel its mean stress, except along the line. The two cores are chemically unlike, and can carry opposite charges, which shifts each one's electrostatic potential. One dislocation takes the defect.", "method": "Plane-wave PAW DFT in our DFT code, at 0 K, with no vibrations or spin–orbit coupling. Every run has a cutoff of 330 eV (the middle of its fade, and below the program's default for many elements) and Gaussian smearing of 0.01 eV. r²SCAN relaxed the structures, at its own lattice. The values in HSE06 and a dielectric-dependent r²SCAN hybrid (11.4% exact exchange, which is 1/ε∞ in r²SCAN) are single points on those. Each supercell's energy follows our DFT code's search for lower electronic states, magnetic ones included. The reference is a perfect supercell of 576 atoms with the same length along the line. Forces are under 0.02 eV/Å, at the k-point (¼, ¼, ¼). Charged cells have Kumagai and Oba's correction, with r²SCAN's static permittivity (a mean of 8.8), and the two cells are aligned by the potential at the atoms farthest from the cores. A charge counts only where our own test finds its carriers bound to the defect, and not spread through the cell or along a core. A carrier that only a hybrid's own relaxation would trap is missed.", "search": "At the core the learned potential PET-OMat made 68 relaxations, from unlike sites and from random leaps. At each charge of the main search another learned potential relaxed 48 starts. DFT relaxed 30 structures: the lowest of those and some sites picked for their strain or bonding, and at other charges its own lowest and some with a bond opened, and some from forms that were found for like defects or in other cells. The perfect crystal was searched likewise, with 12 in DFT, some from forms that were found in another supercell. At the charge −1 at the core, HSE06 was also run on a structure of higher spin (4 P at 2.26–2.27 Å, 2.5 Å from the core's middle), which in r²SCAN has 5 μB and lies 0.13 eV above the best. Each hybrid that ran at that charge takes the lower of the two, which in HSE06 is that structure. At the charge +1 in the perfect crystal, HSE06 was also run on a structure of higher spin (4 P at 2.17–2.21 Å), which in r²SCAN has 3 μB and lies 0.04 eV above the best. Each hybrid that ran at that charge takes the lower of the two, which in HSE06 is that structure. At the charge 0 in the perfect crystal, HSE06 was also run on a structure of higher spin (4 P at 2.19–2.23 Å), which in r²SCAN has 4 μB and lies 0.33 eV above the best. Each hybrid that ran at that charge takes the lower of the two, which in HSE06 is that structure.", "known_errors": "This kind of calculation missed its small check against measurements. In Si, r²SCAN binds neutral O 44% and neutral B 90% more strongly than measured, and neutral Au 53% more weakly, though measurements average over sites. A weaker check of sites, mostly against images of nitride alloys, passed with 9 of 10: in eight cases in GaN, AlN and diamond (four from one experiment) r²SCAN puts the solute on the observed side of the core, as its size alone would, and in GaN it picks the dislocation that gathers more Al, but not the one that gathers more Mg. Binding energies in other hosts, and the charge levels, are unchecked. In 15 repeats, a cell with 1.8 times the atoms changed r²SCAN's binding by 0.025 eV (3%) on average, and by up to 0.08 eV (20%) for a charged dopant in GaAs. In 5, a longer line changed it by 0.016 eV (1%) on average. In 29 random cases, two searches from different seeds, one twice as wide and neither with exchanges of atoms, gave main values within 0.05 eV in 25. For a vacancy and an interstitial in SiC they differed by 0.6 and 0.7 eV (19 and 66%). In 6 cases the energy at some charge differed by over 0.1 eV, so the other charges and the levels are less sure. On 67 bindings in 14 semiconductors, r²SCAN in VASP differed by 0.024 eV (2%) on average, and at most by 0.18 eV (43%), for Cu in InP. That leaves out five in which VASP ended in another spin state, and those in which it gave no value. In 58 tests of r²SCAN, PBEsol and RPBE on small cells, these settings gave forces within 0.5% of those at 600 eV with the default cores.", "charge": {"at_the_core": 0, "in_the_perfect_crystal": -1}, "binding_energy_eV": {"r²SCAN": 1.93, "HSE06": 1.8, "dielectric-dependent r²SCAN hybrid": 1.85}, "by_charge": {"+2": {"r²SCAN at the core": "leaves holes in a band", "r²SCAN in the perfect crystal": "4 P at 2.19 Å, 2.0 μB, and metastable, as freeing carriers to a band gains 0.24 eV"}, "+1": {"r²SCAN at the core": "not calculated", "r²SCAN in the perfect crystal": "4 P at 2.14–2.15 Å, 1.0 μB"}, "0": {"r²SCAN at the core": "4 P at 2.24–2.26 Å, 4.0 μB", "r²SCAN in the perfect crystal": "4 P at 2.11–2.12 Å, 0.0 μB", "binding_eV": {"r²SCAN": 1.44, "HSE06": 1.86}}, "−1": {"r²SCAN at the core": "5 P at 2.19–2.52 Å, 3.0 μB", "r²SCAN in the perfect crystal": "4 P at 2.21 Å, 5.0 μB", "binding_eV": {"r²SCAN": 1.79, "HSE06": 1.73}}, "−2": {"r²SCAN at the core": "5 P at 2.19–2.50 Å, 4.0 μB", "r²SCAN in the perfect crystal": "3 B + 6 P at 2.11–2.37 Å, 0.0 μB, and metastable, as freeing carriers to a band gains 1.01 eV"}, "−3": {"r²SCAN at the core": "5 P at 2.14–2.44 Å, 3.0 μB, but not stable while the clean core is neutral, so the core itself may hold these carriers", "r²SCAN in the perfect crystal": "not calculated"}}, "charge_levels": {"about": "Transitions between the charges that count, in eV above the perfect crystal's valence edge, so with no shallow, hydrogen-like ones. HSE06 has only the charges that r²SCAN makes stable, or nearly so, in or near its gap, at the core or in the crystal. The core's are given only within the window in which the clean core stays neutral, as judged by the clean array's bands and by opening a bond to trap two carriers.", "r²SCAN": {"crystal's_gap": 1.42, "in_the_perfect_crystal": {"0/−1": 1.19}, "window": [0.15, 1.15], "at_the_core": {"0/−2": 0.78}, "binding_eV_with_the_Fermi_level_at_the_window's_ends": [1.44, 2.18]}, "HSE06": {"crystal's_gap": 1.96, "in_the_perfect_crystal": {"+1/0": 0.29, "0/−1": 0.93}, "window": [0.16, 1.68], "at_the_core": {"0/−1": 1.05, "−1/−2": 1.15}, "binding_eV_with_the_Fermi_level_at_the_window's_ends": [1.72, 2.26]}}, "by_place": {"about": "r²SCAN's binding at each unlike place that it relaxed, with the charge 0 there and in the perfect crystal.", "columns": ["x from the core's middle (Å)", "y", "the clean site's volume (% over the crystal's)", "nearest atoms", "binding (eV)"], "rows": [[0.2, 2.5, 5.9, "4 P at 2.24–2.26 Å, with 4 μB, for 0 in the crystal", 1.44], [0.2, 2.5, 7.0, "4 P at 2.23–2.26 Å, with 4 μB, for 0 in the crystal", 1.41], [-1.7, 0.0, 7.5, "4 P at 2.19–2.24 Å, with 4 μB, for 0 in the crystal", 1.25], [1.5, 0.0, 7.2, "4 P at 2.21–2.25 Å, with 4 μB, for 0 in the crystal", 1.13], [-1.4, -0.2, -0.1, "5 P at 2.18–2.50 Å, with 2 μB, for 0 in the crystal", 0.87], [-1.4, -0.2, 7.5, "5 P at 2.18–2.50 Å, with 2 μB, for 0 in the crystal", 0.86], [-6.6, -7.9, 0.0, "4 P at 2.18–2.23 Å, with 4 μB, for 0 in the crystal", "between the dislocations"], [0.9, -5.8, -3.3, "4 P at 2.15–2.24 Å, with 4 μB, for 0 in the crystal"]]}, "structures_in_r²SCAN": {"about": "Of the main states. Atoms are given in Å from the guest, with z along the line, and at the core y normal to {111}. The crystal's nearest neighbours are 1.96 Å apart. A Löwdin charge depends on its basis, and suits only a comparison of the two places.", "clean_core": {"period_ang": 6.42, "in_6.42_ang_of_line": {"rings_of_3_4_5_or_7_atoms": {"5": 3}, "atoms_without_their_four_usual_neighbours": {"P bonded to 3 B and 1 P": 2}}, "shortest_and_longest_bonds_ang": {"B–P": [1.9, 2.08], "P–P": [2.35, 2.35]}, "least_and_greatest_bond_angle_deg": [92, 123]}, "at_the_core": {"ang_from_the_core's_middle": 2.5, "side": "away from the extra half-plane (stretched)", "clean_site's_Voronoi_volume_percent_over_the_crystal's": 5.9, "clean_site's_neighbours": {"P": 4}, "electron's_potential_energy_at_the_clean_site_over_the_far_atoms'_eV": -0.65, "nearest_atoms": "4 P at 2.24–2.26 Å", "ang_off_its_site": 0.38, "host_atoms_that_moved_over_0.3_bonds": 0, "Lowdin_charge_e": 0.88, "moment_added_to_the_cell_muB": 4.0, "guest's_Hirshfeld_moment_muB": 3.36, "atoms": ["Mn 0.00 0.00 0.00", "P -1.96 -0.73 -0.79", "P 0.24 2.20 -0.43", "P 1.44 -0.77 1.55", "P 1.19 -0.65 -1.80", "B -2.65 0.05 0.93", "B 0.26 -0.04 2.90", "B -0.72 2.70 1.19", "P -1.68 -0.64 2.54", "B 1.35 -2.60 -1.45", "P -2.60 2.04 1.02", "P 0.24 1.98 2.83", "B 2.13 2.73 -0.27", "B -0.74 2.73 -2.05", "B -2.08 -2.66 -0.95", "B 0.19 0.00 -3.51", "B 3.07 0.05 -1.73", "P -0.32 -3.42 -0.79", "B 3.19 0.04 1.51"]}, "in_the_perfect_crystal": {"nearest_atoms": "4 P at 2.21 Å", "ang_off_its_site": 0.01, "host_atoms_that_moved_over_0.3_bonds": 0, "Lowdin_charge_e": 0.88, "moment_added_to_the_cell_muB": 5.0, "guest's_Hirshfeld_moment_muB": 3.72, "charge_correction_eV": 0.1, "atoms": ["Mn 0.00 0.00 0.00", "P 1.05 -0.75 1.79", "P 1.05 -0.75 -1.79", "P -2.08 -0.75 0.00", "P 0.01 2.21 0.00", "B 0.02 -0.01 3.26", "B 0.02 -0.01 -3.26", "B -2.83 -0.01 1.63", "B -0.93 2.67 1.63", "B -2.83 -0.01 -1.63", "B -0.93 2.67 -1.63", "B 1.89 2.67 0.00", "B -1.89 -2.67 0.00", "B 2.84 -0.01 1.64", "B 2.84 -0.01 -1.64", "B 0.96 -2.68 1.64", "B 0.96 -2.68 -1.64"]}}, "run_times": ["r²SCAN relaxation of the host alone in the dipole's cell, with a search for lower electronic states, in our DFT code (576 atoms): 23 s on one H100.", "a search of a defect's sites and shapes, with the learned potential PET-OMat, 2 runs (576 atoms): 243 to 358 s each on 16 vCPUs (AMD EPYC).", "r²SCAN relaxation of the defect in the dipole's cell, with a search for lower electronic states, in our DFT code, 30 runs (576 atoms): 34 to 188 s each on one H100.", "relaxations with a learned potential, and not DFT, 10 runs (576 atoms): 5 to 15 s each on one shared H100.", "r²SCAN relaxation of the host after the guest has left, in the dipole's cell, with a search for lower electronic states, in our DFT code, 6 runs (576 atoms): 20 to 22 s each on one H100.", "HSE06 single point of the defect in the dipole's cell, with a search for lower electronic states, in our DFT code, 5 runs (576 atoms): 68 to 87 s each on one H100.", "HSE06 single point of the host alone in the dipole's cell, with a search for lower electronic states, in our DFT code (576 atoms): 33 s on one H100.", "r²SCAN relaxation of carriers that the clean core traps, in the dipole's cell, with a search for lower electronic states, in our DFT code, 2 runs (576 atoms): 20 to 26 s each on one H100.", "HSE06 single point of carriers that the clean core traps, in the dipole's cell, with a search for lower electronic states, in our DFT code (576 atoms): 36 s on one H100.", "dielectric-dependent r²SCAN hybrid single point of the defect in the dipole's cell, with a search for lower electronic states, in our DFT code (576 atoms): 87 s on one H100.", "dielectric-dependent r²SCAN hybrid single point of the host alone in the dipole's cell, with a search for lower electronic states, in our DFT code (576 atoms): 44 s on one H100.", "r²SCAN relaxation of the host alone in the perfect supercell, with a search for lower electronic states, in our DFT code (576 atoms): 20 s on one H100.", "r²SCAN relaxation of the defect in the perfect supercell, with a search for lower electronic states, in our DFT code, 12 runs (576 atoms): 35 to 67 s each on one H100.", "HSE06 single point of the defect in the perfect supercell, with a search for lower electronic states, in our DFT code, 6 runs (576 atoms): 65 to 501 s each on one H100.", "HSE06 single point of the host alone in the perfect supercell, with a search for lower electronic states, in our DFT code (576 atoms): 32 s on one H100.", "dielectric-dependent r²SCAN hybrid single point of the defect in the perfect supercell, with a search for lower electronic states, in our DFT code (576 atoms): 126 s on one H100.", "dielectric-dependent r²SCAN hybrid single point of the host alone in the perfect supercell, with a search for lower electronic states, in our DFT code (576 atoms): 41 s on one H100."]}